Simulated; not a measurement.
{"formula": "ScPtGe", "space_group": "P6_3mc", "property": "optical response and colour of a metal", "method": {"name": "r²SCAN", "program": "dft", "known_error": "In our tests on 21 metals, its reflectance near 633 nm missed the measured one by 4 percentage points in the median, but by 19 to 28 in copper, TiN and AuAl₂, and in an earlier test by 38 in VN."}, "notes": ["The spectrum is that of independent particles, without local fields or spin–orbit coupling. The free electrons' damping isn't calculated, but taken as 0.1 eV. The transitions between bands are smeared by 0.1 eV, and their lifetimes, which would smooth peaks and dips, are left out.", "A reflectance is a flat surface's at normal incidence, and the colour is that of its mirror reflection in daylight. They and ε are means over polarisations. The film is free-standing and has that mean ε, and the sunlight is AM1.5G. The sphere is far smaller than the wavelength, and a value for a range is a mean over photon energy. The dip is the lowest clear local minimum from 390 to 750 nm, and its place is only rough.", "The lowest plasmon is taken as the first energy at which ε₁ rises through zero with an ε₂ under 2, or under 5 if that zero is sharp. The strongest peak of energy loss can lie far higher. Over 8 eV ε₁ often grazes zero, so the plasmon can be many eV wide, and another zero could have counted. Its energy hasn't been tested against measurement."], "caution": "The crystal's structure or ground state is in some doubt; see the notes after the results.", "structure": {"cell": {"a": 4.266, "c": 6.655}, "sites": [["Sc", "2a", 0, 0, 0], ["Pt", "2b", "1/3", "2/3", 0.1992], ["Ge", "2b", "1/3", "2/3", 0.7874]], "relaxed_in": "r²SCAN", "starting_structure": "a calculated one from the Open Quantum Materials Database"}, "values": {"unscreened_plasma_energy_of_free_electrons_eV": 4.82, "least_unscreened_plasma_energy_over_polarisations_eV": 4.73, "polarisation_of_plasmon_and_onset": "none, as they are those of the mean ε", "lowest_plasmon_eV": 15.81, "interband_onset_eV": null, "reflectance_percent": {"450 nm": 46, "550 nm": 45, "633 nm": 39, "650 nm": 37}, "permittivity_at_633_nm": {"ε1": 14, "ε2": 12}, "dip_in_reflectance": {"wavelength_nm": 700, "reflectance_percent": 34}, "interband_ε2": {"0.5 eV": 6.0, "0.75 eV": 22, "1 eV": 18, "1.25 eV": 11, "1.5 eV": 8.2, "2 eV": 14, "3 eV": 14, "5 eV": 9.7}, "colour_CIELAB": {"L*": 73, "a*": -3, "b*": -2, "C*": 4}, "sunlight_absorbed_by_an_opaque_piece_percent": 50, "daylight_through_a_10_nm_film_percent": 26, "width_of_hyperbolic_range_eV": 0.0, "absorption_of_a_small_sphere_in_water_um2_per_um3": {"400 to 700 nm": 12, "700 to 1350 nm": 9.9}, "mean_interband_ε2_from_800_to_2500_nm": 14}, "ground_state": {"method": "r²SCAN", "program": "dft", "energy_above_hull_meV_per_atom": 38, "magnetic_order": "none"}, "notes_on_the_results": {"notes": ["The free electrons' plasma energy is 4.82 eV (4.9 across c and 4.7 along c). The mean ε₁ first rises through zero at 1.41 eV, but with an ε₂ of 9.0 that is too damped to count as a plasmon. The lowest zero that is sharp, or has little loss, is the plasmon at 15.81 eV.", "Up to 8 eV, the mean ε₂ of the transitions between bands has local peaks of 23 at 0.8 eV and 18 at 2.2 eV. It is already over 1 at 0.3 eV, the lowest energy that is looked at, so no onset is given. A clear window, in which it stays under 1 just above the plasmon, is looked for only where the plasmon lies under 5 eV.", "At 633 nm, by axis, ε is 7.9 + 8.0i across c and 26 + 21i along c. Depending on the polarisation, it reflects 33% across c and 52% along c, a contrast of 19 points.", "Between 0.5 and 5 eV, a small sphere of it in water absorbs with its most prominent peak at 1.66 eV, where its cross-section for each volume is 12 μm² per μm³ and ε is 0.78 + 8.4i for the polarisation that absorbs most. By 5 eV that cross-section has risen further, to 47. The sphere's plasmon needs ε₁ near −3.5 and a small ε₂.", "From 2.21 eV to 3.57 eV, ε₁ is negative for one polarisation and positive for another, and that is the widest of several such stretches. But to count as hyperbolic it has to be larger in size than ε₂ in both, and no such range is 0.05 eV wide. Within that stretch it comes nearest at 3.04 eV, where ε is 5.2 + 14i across c and −4.1 + 13i along c.", "The remaining notes are on the crystal's structure and ground state.", "The crystal lies 38 meV per atom above another structure of this formula, one from the Materials Project in space group Pnma."]}, "run_times": {"this_property": ["r²SCAN single point with independent-particle optics (6 atoms, 700 k-points, 96 bands, k·p interpolation between the k-points): 68 s on 4 vCPUs (Intel Xeon)."]}}